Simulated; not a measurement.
{"formula": "La2YRh4Sb3", "space_group": "P-4m2", "property": "relaxed structure and formation energy", "method": {"name": "r²SCAN", "program": "dft", "known_error": "On compounds other than oxides and halides in our tests, it missed measured formation enthalpies by 0.06 eV per atom and volumes by 1.6% on average. Its competing phases and elements may have used any of our builds. Put on one zero, their energies agreed within 0.13 meV per atom in nine of ten, but about one magnetic run in fifty ended in another state."}, "notes": ["A learned potential took the relaxation's first steps, and DFT finished it. No distortion of lower symmetry was looked for, except any that an order of spins or orbitals brings, so the crystal may be unstable against one.", "The values with spin–orbit coupling rest on a further run, with no atom moved and the spins started along c. All the others leave it out.", "The hull is built from a list of measured and predicted phases of these elements, in the same method. Most of those were relaxed by a learned potential and then loosely by DFT, which in a few left the potential's cell as it was.", "In our tests the cohesive energies of 22 transition metals missed by 0.4 eV per atom on average, and a compound carries its elements' errors in proportion.", "The states at the Fermi level are averaged over about 0.1 eV.", "A label such as Rh1 counts that element's sites, in the structure's order.", "Our list of phases has no other structure of this formula, so none was compared.", "The magnetic orders were compared without spin–orbit coupling, which is strong on Rh, and can change which is lowest."], "caution": "Some of these results are doubtful; see the notes after them.", "structure": {"cell": {"a": 4.472, "c": 11.174}, "sites": [["La", "2g", 0, 0.5, 0.2713], ["Y", "1a", 0, 0, 0], ["Rh", "1c", 0.5, 0.5, 0.5], ["Rh", "1d", 0, 0, 0.5], ["Rh", "2g", 0, 0.5, 0.8567], ["Sb", "1b", 0.5, 0.5, 0], ["Sb", "2g", 0, 0.5, 0.6267]], "relaxed_in": "r²SCAN", "before_relaxation": {"source": "a calculated one from the Alexandria database", "space_group": "P-4m2", "cell": {"a": 4.454, "c": 11.39}, "sites": [["La", "2g", 0, 0.5, 0.2697], ["Y", "1a", 0, 0, 0], ["Rh", "1c", 0.5, 0.5, 0.5], ["Rh", "1d", 0, 0, 0.5], ["Rh", "2g", 0, 0.5, 0.8546], ["Sb", "1b", 0.5, 0.5, 0], ["Sb", "2g", 0, 0.5, 0.6278]]}}, "values": {"formation_energy_eV_per_atom": -0.986, "energy_above_hull_meV_per_atom": 29, "cohesive_energy_eV_per_atom": 5.12, "band_gap_eV": 0.0, "states_at_fermi_level_per_eV_per_atom": 0.61, "unenhanced_sommerfeld_coefficient_mJ_per_K2_per_mol_of_atoms": 1.44, "density_g_per_cm3": 8.5, "volume_Å3_per_atom": 22.35, "magnetic_order": "ferromagnetic", "kind_of_order_is_decided_in_this_method": false, "net_moment_μB_per_formula_unit": 0.96, "formation_energy_with_spin_orbit_eV_per_atom": -0.982, "band_gap_with_spin_orbit_eV": 0.0, "states_at_fermi_level_with_spin_orbit_per_eV_per_atom": 0.62, "dimensions_of_bonding": 3, "is_polar": false, "nearest_neighbours_Å": {"Rh–Sb": 2.57, "Y–Rh": 2.75, "La–Sb": 3.36}, "neighbours": {"La": "6 Sb (4 at 3.36 and 2 at 3.77 Å), 8 Rh (4 at 3.40 and 4 at 3.47 Å) and 2 Y at 3.77 Å [1 more Sb at 3.97 Å]", "Y": "4 Rh at 2.75 Å, 4 Sb at 3.16 Å and 4 La at 3.77 Å [distorted cuboctahedron]", "Rh1 and Rh2": "4 Sb at 2.65 Å, 4 Rh at 3.16 Å and 4 La at 3.40 Å", "Rh3": "3 Sb (1 at 2.57 and 2 at 2.75 Å), 2 Y at 2.75 Å and 4 La at 3.47 Å", "Sb1": "4 Rh at 2.75 Å, 4 Y at 3.16 Å and 4 La at 3.77 Å [distorted cuboctahedron]", "Sb2": "5 Rh (1 at 2.57 and 4 at 2.65 Å) and 4 La at 3.36 Å [1 more La at 3.97 Å]"}, "lowest_mixture_of_other_formulas": [{"formula": "LaRhSb", "space_group": "Pnma", "share_of_atoms": 0.5, "formation_energy_eV_per_atom": -1.1, "structure_is_from": "the Materials Project"}, {"formula": "LaRh3Sb2", "space_group": "C2/m", "share_of_atoms": 0.2, "formation_energy_eV_per_atom": -0.821, "structure_is_from": "Alexandria"}, {"formula": "YRhSb", "space_group": "Pnma", "share_of_atoms": 0.2, "formation_energy_eV_per_atom": -1.116, "structure_is_by_analogy": true}, {"formula": "YRh2", "space_group": "Fd-3m", "share_of_atoms": 0.1, "formation_energy_eV_per_atom": -0.774, "structure_is_from": "the Materials Project"}], "energy_above_that_mixture_meV_per_atom": 29}, "notes_on_the_results": {"notes": ["The formation energy is relative to double hcp La, hcp Y (ferromagnetic in r²SCAN, unlike the real metal; the moments lower that metal by about 40 meV per Y atom), fcc Rh and rhombohedral Sb.", "The magnetic order is undecided, since the lowest states are too close to rank with confidence. DFT often gives a metal weak moments that the real one lacks, so this one's may not be real."]}, "run_times": {"relaxation_and_ground_state": ["The learned potential PET-MAD, first guess at the structure, which DFT may not use (10 atoms): 11 s on 4 vCPUs (Intel Xeon).", "r²SCAN single point, 6 runs: from 21 s (10 atoms, 50 k-points, spin-polarised) to 2.6 min (20 atoms, 72 k-points, spin-polarised, light settings) on 4 vCPUs (Intel Xeon), summing to 7.2 min.", "r²SCAN single point, 9 runs (spin-polarised): from 16 s (10 atoms, 384 k-points) to 2.5 min (20 atoms, 256 k-points) on 16 vCPUs, summing to 10 min.", "r²SCAN relaxation (10 atoms, 196 k-points, spin-polarised, 5 steps): 33 s on 16 vCPUs (Intel Xeon).", "r²SCAN single point (10 atoms, 144 k-points, spin-polarised, light settings): 3.5 min on 4 vCPUs (Intel Xeon).", "r²SCAN single point with band energies (10 atoms, 512 k-points, bands at 121 k-points, spin-polarised): 23 s on 16 vCPUs (AMD EPYC).", "r²SCAN single point with density of states (10 atoms, 147 k-points, 1,176-point k-mesh for the density of states, spin-polarised): 15 s on 16 vCPUs (AMD EPYC).", "r²SCAN+SOC single point with density of states (10 atoms, 147 k-points, 1,176-point k-mesh for the density of states): 1.8 min on 16 vCPUs (Intel Xeon).", "Together these used 4.3 vCPU-hours."]}}